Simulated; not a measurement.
{"title": "Y in place of Ga, by its depth in GaN(11-20)", "sort": "surface segregation", "process": "epitaxy on GaN from the vapour, or its doping, pretreatment or contamination", "equation": "Y (deep) + Ga (shallow) → Y (shallow) + Ga (deep)", "surface": "GaN(11-20): the unreconstructed a-plane. It is clean.", "series": [{"series": "surface segregation, as the dopant changes (its sublattice: cation sites; crystal: GaN; face: (11-20); cover: none)", "what_changes": "the dopant", "here": "Y"}, {"series": "surface segregation, as the face changes (dopant: Y; its sublattice: cation sites; crystal: GaN; cover: none)", "what_changes": "the face", "here": "(11-20)"}, {"series": "surface segregation, as the crystal changes (dopant: Y; its sublattice: cation sites; face: (11-20); cover: none)", "what_changes": "the crystal", "here": "GaN"}], "method": {"slab": "The slab has 8 atomic layers, and was built at the bulk's r²SCAN+rVV10 lattice constants. Its lowest layer is held, as is the underside's ending of H. The top's reconstruction and cover were chosen, and weren't tested against others. The dopant was relaxed from the lattice's sites. No other form, such as an interstitial, was searched for. For this record DFT relaxed all but the 32 held atoms of the slab's 144 (Ga₆₃YN₆₄H₁₆), in a periodic cell of 11.01 by 10.35 Å at 90° (1.14 nm²) that is 25 Å high.", "dft": "Plane-wave PAW DFT in our DFT code, with a cutoff of 510 eV (around which the plane waves fade out), a 2×2 mesh of k-points shifted from Γ by 0.5 and 0.5 of a step, Gaussian smearing of 0.02 eV and a dipole correction. Structures were converged on r²SCAN+rVV10's own forces, to 0.03 eV/Å unless a doubt says otherwise, by our optimiser, in which a learned potential only chooses the next point. Each energy is then a single point with a search for lower electronic states, magnetic ones included. The values in HSE06-D3(BJ), rev-vdW-DF2, RPBE and ωB97M-V are such single points on r²SCAN+rVV10's structures, and not those methods' own minima or saddles. RPBE has no dispersion term, so can put a state that dispersion binds, as it does a large adsorbed molecule, far too high.", "search": "Each slab was relaxed by DFT from the built lattice, with no search for rebuilt forms, so a lower form may exist."}, "known_errors": ["This sort of step missed our check against measurements. Against 6 measured segregation enthalpies on Si(001) and Ge(001), r²SCAN+rVV10 was off by 0.29 eV on average (53% of their mean size), and too low in 4. On the same structures the error was 0.30 eV (53%) in HSE06-D3(BJ), 0.26 eV (47%) in rev-vdW-DF2, 0.28 eV (51%) in RPBE. Of 9 differences over 0.3 eV between those cases, r²SCAN+rVV10 had the right sign in 8, and was off by 0.39 eV (72%) on average. The references are all one laboratory's, from growth that may not have reached equilibrium, and no compound was checked.", "On our structures, mostly of non-metals, VASP's single points repeated 133 of r²SCAN+rVV10's barriers to 0.008 eV on average (1% of their mean size), and 159 reaction energies to 0.012 eV (1%). A finer k-mesh moved such values by under 0.01 eV on average (under 1%), and by 0.17 eV at most.", "Segregation energies can depend more on the k-mesh than that average, where the dopant gives a carrier. A dopant can also give its carrier to the surface's own states, and its energy then needn't have levelled off by the deep reference's layer.", "Energies are electronic ones, extrapolated to no smearing, with no zero-point, thermal or entropy terms and no spin–orbit coupling. They hold for this slab and coverage, and the slab's size wasn't varied for this case."], "values": [{"quantity": "segregation energy to the top atomic layer", "definition": "The neutral slab's energy with the Y atom there, less that with it in the fifth atomic layer, so it's negative where the shallower site is favoured. There is one Y atom to 114 Å² of the face, so neither state is the dilute bulk's.", "eV": {"r²SCAN+rVV10": -1.75, "HSE06-D3(BJ)": -1.56, "rev-vdW-DF2": -1.68, "RPBE": -1.68, "ωB97M-V": -1.77}, "agreement": "The slab's 4 methods with dispersion agree on the sign, and span 0.21 eV, or 12% of r²SCAN+rVV10's value. RPBE, without dispersion, has the same sign as r²SCAN+rVV10."}, {"quantity": "segregation energy to the second atomic layer", "definition": "As for the value before, at this site.", "eV": {"r²SCAN+rVV10": -0.27, "HSE06-D3(BJ)": -0.2, "rev-vdW-DF2": -0.26, "RPBE": -0.25, "ωB97M-V": -0.27}, "agreement": "The slab's 4 methods with dispersion agree on the sign, and span 0.07 eV, or 26% of r²SCAN+rVV10's value. RPBE, without dispersion, has the same sign as r²SCAN+rVV10."}, {"quantity": "segregation energy to the third atomic layer", "definition": "As for the value before, at this site.", "eV": {"r²SCAN+rVV10": -0.15, "HSE06-D3(BJ)": -0.12, "rev-vdW-DF2": -0.14, "RPBE": -0.14, "ωB97M-V": -0.15}, "agreement": "The slab's 4 methods with dispersion agree on the sign, and span 0.03 eV, or 20% of r²SCAN+rVV10's value. RPBE, without dispersion, has the same sign as r²SCAN+rVV10."}, {"quantity": "segregation energy to the fourth atomic layer", "definition": "As for the value before, at this site.", "eV": {"r²SCAN+rVV10": 0.05, "HSE06-D3(BJ)": 0.04, "rev-vdW-DF2": 0.04, "RPBE": 0.03, "ωB97M-V": 0.04}, "agreement": "The slab's 4 methods with dispersion agree on the sign, and span 0.01 eV."}], "states": {"about": "All of these are r²SCAN+rVV10's, unless a key names another method. An atom's number is its place in the cell, and a bonded neighbour is any atom within about 1.3 times the sum of the covalent radii, which at a saddle can be a mere contact. A slab's gap and edges are those of the whole thin slab at its k-points, surface states and underside included, so they aren't the material's own. Those points omit Γ, so they can overstate even the slab's gap, and serve only to compare states. The dipole is the whole cell's, and is positive where its positive end is on top.", "each": [{"state": "Y in the top atomic layer", "formula": "Ga₆₃YN₆₄H₁₆", "forms_relaxed_by_dft": 1, "bonded_neighbours_Å": {"Y10": "N12 2.14, N7 2.16, N24 2.24"}, "bader_charges_e": {"Y10": 2.03}, "gap_eV": {"r²SCAN+rVV10": 2.84, "HSE06-D3(BJ)": 3.64}, "band_edges_from_the_vacuum_eV": {"r²SCAN+rVV10": {"highest_filled": -5.33, "lowest_empty": -2.5}, "HSE06-D3(BJ)": {"highest_filled": -5.75, "lowest_empty": -2.11}}, "dipole_e_Å": 0.5, "positions_Å": "N7 4.55 4.53 18.48; Y10 6.63 5.02 18.85; N12 6.46 7.12 18.46; N24 7.37 4.54 16.78"}, {"state": "Y in the second atomic layer", "formula": "Ga₆₃YN₆₄H₁₆", "forms_relaxed_by_dft": 1, "bonded_neighbours_Å": {"Y22": "N20 2.18, N4 2.20, N24 2.21, N36 2.24"}, "bader_charges_e": {"Y22": 2.01}, "gap_eV": {"r²SCAN+rVV10": 2.91, "HSE06-D3(BJ)": 3.77}, "band_edges_from_the_vacuum_eV": {"r²SCAN+rVV10": {"highest_filled": -6.16, "lowest_empty": -3.25}, "HSE06-D3(BJ)": {"highest_filled": -6.6, "lowest_empty": -2.83}}, "dipole_e_Å": 0.01, "positions_Å": "N4 6.19 1.83 18.84; N20 9.42 1.89 16.88; Y22 7.35 2.53 17.10; N24 7.34 4.73 16.87; N36 6.38 1.94 15.17"}, {"state": "Y in the third atomic layer", "formula": "Ga₆₃YN₆₄H₁₆", "forms_relaxed_by_dft": 1, "bonded_neighbours_Å": {"Y42": "N56 2.18, N39 2.18, N44 2.22, N24 2.23"}, "bader_charges_e": {"Y42": 2.0}, "gap_eV": {"r²SCAN+rVV10": 3.02, "HSE06-D3(BJ)": 3.87}, "band_edges_from_the_vacuum_eV": {"r²SCAN+rVV10": {"highest_filled": -6.13, "lowest_empty": -3.11}, "HSE06-D3(BJ)": {"highest_filled": -6.55, "lowest_empty": -2.68}}, "dipole_e_Å": 0.07, "positions_Å": "N24 7.47 4.48 17.22; N39 4.37 4.50 15.25; Y42 6.47 5.09 15.32; N44 6.44 7.31 15.27; N56 7.44 4.49 13.46"}, {"state": "Y in the fourth atomic layer", "formula": "Ga₆₃YN₆₄H₁₆", "forms_relaxed_by_dft": 1, "bonded_neighbours_Å": {"Y54": "N36 2.18, N68 2.18, N52 2.18, N56 2.20"}, "bader_charges_e": {"Y54": 2.0}, "gap_eV": {"r²SCAN+rVV10": 3.03, "HSE06-D3(BJ)": 3.89}, "band_edges_from_the_vacuum_eV": {"r²SCAN+rVV10": {"highest_filled": -6.22, "lowest_empty": -3.19}, "HSE06-D3(BJ)": {"highest_filled": -6.65, "lowest_empty": -2.76}}, "dipole_e_Å": 0.02, "positions_Å": "N36 6.31 1.90 15.52; N52 9.42 1.90 13.67; Y54 7.33 2.54 13.71; N56 7.33 4.74 13.67; N68 6.32 1.91 11.89"}, {"state": "Y in the fifth atomic layer", "formula": "Ga₆₃YN₆₄H₁₆", "forms_relaxed_by_dft": 1, "bonded_neighbours_Å": {"Y74": "N71 2.18, N88 2.18, N56 2.18, N76 2.20"}, "bader_charges_e": {"Y74": 2.0}, "gap_eV": {"r²SCAN+rVV10": 3.05, "HSE06-D3(BJ)": 3.9}, "band_edges_from_the_vacuum_eV": {"r²SCAN+rVV10": {"highest_filled": -6.2, "lowest_empty": -3.15}, "HSE06-D3(BJ)": {"highest_filled": -6.62, "lowest_empty": -2.72}}, "dipole_e_Å": 0.03, "positions_Å": "N56 7.45 4.49 13.91; N71 4.33 4.49 12.09; Y74 6.42 5.13 12.10; N76 6.42 7.33 12.09; N88 7.43 4.49 10.28"}]}, "run_times": ["r²SCAN+rVV10 relaxation in our DFT code, with the learned potential PET-MAD choosing the steps, 5 runs (144 atoms): 133 to 408 s each on 16 vCPUs (AMD EPYC, Intel Xeon).", "r²SCAN+rVV10 single point in our DFT code, with a search for lower electronic states, 5 runs (144 atoms): 211 to 290 s each on 16 vCPUs (AMD EPYC, Intel Xeon, Intel Xeon 6975P-C).", "rev-vdW-DF2 single point in our DFT code, with a search for lower electronic states, 5 runs (144 atoms): 81 to 299 s each on 16 vCPUs (AMD EPYC, Intel Xeon, Intel Xeon 6975P-C).", "RPBE single point in our DFT code, with a search for lower electronic states, 5 runs (144 atoms): 116 to 270 s each on 16 vCPUs (AMD EPYC, Intel Xeon, Intel Xeon 6975P-C).", "HSE06-D3(BJ) single point in our DFT code, with a search for lower electronic states, 3 runs (144 atoms): 1,281 to 2,448 s each on 16 vCPUs (AMD EPYC 9755, Intel Xeon).", "ωB97M-V single point in our DFT code, with a search for lower electronic states, 2 runs (144 atoms): 4,118 to 5,318 s each on 16 vCPUs (Intel Xeon).", "ωB97M-V single point in our DFT code, with a search for lower electronic states, 3 runs (144 atoms): 54 to 60 s each on one H100.", "HSE06-D3(BJ) single point in our DFT code, with a search for lower electronic states, 2 runs (144 atoms): 22 to 28 s each on one H100."]}